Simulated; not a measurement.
{"formula": "AmTiSiO5", "space_group": "Cc", "property": "orbital make-up of the electronic states", "method": {"name": "r²SCAN+U (U = 1.4 eV on Ti), with Löwdin's projections of the states", "program": "our DFT code", "known_error": "In our tests on eleven compounds of Cr to Ni, VASP's U, which acts on other orbitals than our DFT code's, gave the d states 1 to 9 points more of the valence edge, in one made the lowest empty state another band's, and moved the d states' centre up by up to 0.4 eV and the anion's p down by up to 0.6 in the five where those were compared, while another choice of orbitals often changes a share by 10 to 60% of itself."}, "notes": ["Our DFT code projects the states on free atoms' orbitals, made orthogonal by Löwdin's method, and our own script averages over energy, so counts and shares are approximate.", "A shell's centre is the mean energy of the middle 80% of its filled states, over all its element's atoms, and its marks are the means around their 10% and 90% points. Its count includes its share of the bonds, so a formally empty shell has one too.", "What a shell has below the lowest energy that is counted, as in the 2s bands of N, O and F, is left out, so its count can be short.", "Energies are from the valence-band top, and states are counted down to −12 eV. A shell may have gaps between its marks, so its centre is a mean and needn't be a level. Weight in a distant band can pull a mark far out, and the centre too.", "The U lowers the filled states of the shell that it acts on and raises the empty ones, so these figures depend on its size.", "In reality the 5f states of Am are much changed by spin–orbit coupling and by correlation, which are left out, so their figures are only a rough guide.", "The shares of the highest filled and the lowest empty state are means over any states that are degenerate with them. Those within 0.3 eV can differ, since a flatter band nearby can outweigh that state.", "The rest of the states lies in shells that aren't named, such as most elements' outer s, or in no orbital, as between the atoms. Most metals' empty p shells aren't projected on, so their neighbours' counts and shares take in part of that weight.", "The d shell of Am is wide enough to take in part of the neighbours' states, so its weight in the filled states can be too high.", "The remaining notes are on the crystal's structure and ground state.", "Nearly all the compounds of Am from which the hull is built are copies of like elements' compounds, so a missing competing phase is likelier than usual.", "A partly filled 5f shell has several states in r²SCAN, and a calculation can end in one that is up to 0.1 eV per atom above the lowest, with another gap and another ranking of the magnetic orders. An order of the 5f electrons can distort a crystal far more here than it really does: in our tests it strained a cubic one by 3.5%. In our tests against measurement, r²SCAN bound trivalent americium too weakly, by about 0.8 eV for each Am atom, and tetravalent by 0.4. So it can make americium divalent where it really isn't.", "The ground state's moments on americium are the spins alone, without the orbital moments that spin–orbit coupling brings. In trivalent americium, the usual kind, the orbital moment cancels the spin, so americium may really have no moment.", "r²SCAN puts the filled 5f levels of americium too high and the empty ones too low, so the real gap may be much wider than r²SCAN's, as it was by 1.5 to 2 eV in our tests of three dioxides.", "r²SCAN+U can choose the wrong magnetic order, or give one to a crystal that really has none."], "caution": "The crystal's structure or ground state is in some doubt; see the notes after the results.", "structure": {"cell": {"a": 6.664, "b": 9.005, "c": 7.039, "beta": 112.85}, "sites": [["Am", "4a", 0, 0.1643, 0], ["Ti", "4a", 0.0087, 0.4963, 0.2729], ["Si", "4a", 0.0063, 0.1819, 0.5217], ["O", "4a", 0.0084, 0.4233, 0.0219], ["O", "4a", 0.1086, 0.2826, 0.3888], ["O", "4a", 0.1819, 0.0719, 0.6897], ["O", "4a", 0.3277, 0.4311, 0.8605], ["O", "4a", 0.4002, 0.2122, 0.1479]], "relaxed_in": "r²SCAN+U (U = 1.4 eV on Ti)", "starting_structure": "a guess, made by putting other elements into another crystal's structure, with its cell estimated from like compounds, by learned potentials and a fit to DFT's volumes"}, "values": {"filled_shells": {"Am 6d": {"electrons_per_atom": 1.0, "centre_eV": -5.59, "lower_mark_eV": -7.6, "upper_mark_eV": -3.5}, "Am 5f": {"electrons_per_atom": 6.4, "centre_eV": -0.59, "lower_mark_eV": -1.9, "upper_mark_eV": -0.2}, "Ti 3d": {"electrons_per_atom": 2.0, "centre_eV": -4.02, "lower_mark_eV": -7.1, "upper_mark_eV": -0.1}, "Si 3p": {"electrons_per_atom": 0.9, "centre_eV": -6.94, "lower_mark_eV": -7.5, "upper_mark_eV": -5.1}, "O 2p": {"electrons_per_atom": 5.0, "centre_eV": -5.17, "lower_mark_eV": -7.6, "upper_mark_eV": -3.5}}, "shares_within_0.3_eV_of_the_valence_band_top_percent": {"Am 5f": 56, "Ti 3d": 35, "O 2p": 7, "Am 6d": 1, "the rest": 1}, "shares_within_0.3_eV_of_the_conduction_band_bottom_percent": {"Am 5f": 60, "Ti 3d": 29, "O 2p": 9, "Am 6d": 1, "the rest": 2}, "shares_of_the_highest_filled_state_percent": {"Am 5f": 47, "Ti 3d": 41, "O 2p": 9, "Am 6d": 1, "the rest": 1}, "shares_of_the_lowest_empty_state_percent": {"Am 5f": 68, "Ti 3d": 23, "O 2p": 6, "Si 3p": 1, "Am 6d": 1, "the rest": 2}}, "ground_state": {"method": "r²SCAN+U", "program": "our DFT code", "energy_above_hull_meV_per_atom": 0, "magnetic_order": "antiferromagnetic", "kind_of_order_is_decided_in_this_method": false}, "notes_on_the_results": {"notes": ["The remaining notes are on the crystal's structure and ground state.", "The crystal's relaxation began in space group C2/c with 16 atoms in the primitive cell, and didn't keep that symmetry.", "The magnetic order is undecided, since the lowest states are too close to rank with confidence.", "The gap depends on the order: in r²SCAN+U and on the same k-points, another state, with a net moment of 7.0 μB per formula unit, has a gap that is 0.16 eV narrower.", "The electrons with a U may settle in several states, and this is the lowest that a search found in this cell."]}, "run_times": {"this_property": ["Our DFT code, r²SCAN+U single point with density of states (16 atoms, 180 k-points, 1,089-point k-mesh for the density of states, spin-polarised): 8.0 min on 16 vCPUs (Intel Xeon)."]}}